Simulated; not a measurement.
{"formula": "Cs3Tb2YSe6", "space_group": "C2/m", "property": "effective masses", "method": {"name": "r²SCAN+rVV10 without spin–orbit coupling or phonons, as the bare bands' conductivity masses, averaged over each edge's carriers at 300 K", "program": "Our DFT code and BoltzTraP2 26.3.1", "known_error": "We have no test with 4f electrons in the core, and in our tests against HSE06 with spin–orbit coupling, r²SCAN's mean masses were 8% off for the electrons of 12 semiconductors and 13% off for the holes of nine, which were mostly too light."}, "notes": ["A carrier's mass is the harmonic mean over directions.", "The distance to the next band is the least at one k-point, among the states within 0.1 eV of the edge.", "Real 4f levels, which are left out, can lie within the gap, and then take the place of a band edge.", "Coordinates of k are in the reciprocal axes of the conventional cell.", "The remaining notes are on the crystal's structure and ground state.", "Tb is calculated as trivalent, with its 4f electrons held in the core, so their moment and levels are left out. Its PAW file is pslibrary's, regenerated with an added f projector that was set by agreement with VASP.", "The gap in r²SCAN+rVV10 is usually too narrow, but the 4f levels that are left out, above all Pr's and Tb's, can really lie inside a wide gap, and make the real one narrower still."], "caution": "Some of these results are doubtful; see the notes after them.", "values": {"electron_mass_mₑ": 0.47, "electron_masses_by_direction_mₑ": {"along a": 0.43, "along b": 0.43, "normal to the ab plane": 0.57}, "electron_density_of_states_mass_mₑ": 1.2, "effective_density_of_conduction_states_at_300_K_per_cm3": 3.2e+19, "conduction_bottom_at": "zone-boundary point k = (0, 1, 0)", "distance_to_the_next_conduction_band_eV": 0.47, "hole_mass_mₑ": 0.78, "hole_masses_by_direction_mₑ": {"along a": 0.56, "along b": 0.56, "normal to the ab plane": 3.9}, "hole_density_of_states_mass_mₑ": 1.5, "effective_density_of_valence_states_at_300_K_per_cm3": 4.5e+19, "valence_top_at": "Γ", "distance_to_the_next_valence_band_eV": 0.0}, "structure": {"cell": {"a": 7.307, "b": 12.661, "c": 8.663, "beta": 106.32}, "sites": [["Cs", "2a", 0, 0, 0], ["Cs", "4g", 0, 0.3331, 0], ["Tb", "4h", 0, 0.1666, 0.5], ["Y", "2d", 0, 0.5, 0.5], ["Se", "4i", 0.2295, 0, 0.6874], ["Se", "8j", 0.2288, 0.3336, 0.6873]], "relaxed_in": "r²SCAN+rVV10", "starting_structure": "a calculated one from the Alexandria database"}, "ground_state": {"method": "r²SCAN+rVV10", "program": "our DFT code", "energy_above_hull_meV_per_atom": 2, "magnetic_order_without_4f_moments": "none"}, "notes_on_the_results": {"notes": ["Two bands meet at the valence top, to within 5 meV.", "HSE06 puts the conduction bottom at zone-boundary point k = (0.5, 0.5, −0.5), so the electrons' masses may differ from these."]}, "run_times": {"this_property": ["Our DFT code, r²SCAN+rVV10 single point with band energies, 6 runs (12 atoms, 30 k-points): from 13 s (bands at 49 k-points) to 43 s (bands at 320 k-points) on 16 vCPUs (Intel Xeon), summing to 2.9 min.", "BoltzTraP2, band interpolation and Boltzmann transport (12 atoms, 6 bands, 613 irreducible k-points): 32 s on 4 vCPUs (AMD EPYC).", "Together these used 48 vCPU-minutes."]}}